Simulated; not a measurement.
{"formula": "RhPdZnIn", "space_group": "Pmmm", "property": "Bader charges", "method": {"name": "r²SCAN, with Bader's analysis of the density", "program": "our DFT code", "known_error": "In our tests on over 100 crystals, our DFT code's and VASP's mean charges of an element differed by 0.01 e in the median, and by about 0.3 e at most, in perchlorates, where our DFT code's match a calculation with all the electrons."}, "notes": ["A Bader charge is not an oxidation state: in a salt it's usually smaller, and in an alloy it also counts how the atoms share the space.", "Our own script averages the atoms' charges, and gives any maximum of the density on a bond between two like atoms of a non-metal or metalloid to those atoms.", "Electrons between the atoms, as in an electride, count as an atom's unless the density has a maximum there."], "structure": {"cell": {"a": 3.407, "b": 4.226, "c": 4.252}, "sites": [["Rh", "1a", 0, 0, 0], ["Pd", "1g", 0, 0.5, 0.5], ["Zn", "1d", 0.5, 0, 0.5], ["In", "1f", 0.5, 0.5, 0]], "relaxed_in": "r²SCAN", "starting_structure": "a calculated one from the Alexandria database"}, "values": {"mean_charges_e": {"Rh": -0.59, "Pd": -0.55, "Zn": 0.44, "In": 0.7}, "mean_basin_volumes_Å3": {"Rh": 17.6, "Pd": 17.2, "Zn": 11.9, "In": 14.5}}, "ground_state": {"method": "r²SCAN", "program": "our DFT code", "energy_above_hull_meV_per_atom": 30, "magnetic_order": "none"}, "run_times": {"this_property": ["Our DFT code, r²SCAN single point with Bader charges (4 atoms, 3,388 k-points): 32 s on 4 vCPUs (AMD EPYC)."]}}